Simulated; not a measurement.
{"formula": "Tl2MgMnO6", "space_group": "R3", "property": "effective masses", "method": {"name": "r²SCAN without spin–orbit coupling or phonons, as the bare bands' conductivity masses, averaged over each edge's carriers at 300 K", "program": "The DFT code and BoltzTraP2 26.3.1", "known_error": "We have no test on magnets or on bands as narrow as its holes', whose masses depend strongly on the functional, and whose real carriers often hop as small polarons."}, "notes": ["A carrier's mass is the harmonic mean over directions.", "The distance to the next band is the least at one k-point, among the states within 0.1 eV of the edge.", "The masses are averaged over magnetic domains.", "The moments are held in their order, which a real crystal may have lost at 300 K. Another order, even of nearly the same energy, can halve or double a heavy mass.", "The remaining notes are on the crystal's structure and ground state.", "r²SCAN can choose the wrong magnetic order, or give one to a crystal that really has none."], "caution": "The crystal's structure or ground state is in some doubt; see the notes after the results.", "values": {"electron_mass_mₑ": 0.37, "electron_masses_by_direction_mₑ": {"in the ab plane": 0.35, "along c": 0.44}, "electron_density_of_states_mass_mₑ": 0.36, "effective_density_of_conduction_states_at_300_K_per_cm3": 5.4e+18, "distance_to_the_next_conduction_band_of_its_spin_eV": 0.98, "hole_mass_mₑ": 4.8, "hole_masses_by_direction_mₑ": {"in the ab plane": 4.3, "along c": 6.3}, "hole_density_of_states_mass_mₑ": 8.2, "effective_density_of_valence_states_at_300_K_per_cm3": 5.9e+20, "distance_to_the_next_valence_band_of_its_spin_eV": 0.0}, "structure": {"cell": {"a": 5.367, "c": 13.566}, "sites": [["Tl", "3a", 0, 0, 0], ["Tl", "3a", 0, 0, 0.4994], ["Mg", "3a", 0, 0, 0.233], ["Mn", "3a", 0, 0, 0.7295], ["O", "9b", 0.0098, 0.6055, 0.4713], ["O", "9b", 0.0777, 0.3609, 0.3102]], "relaxed_in": "r²SCAN", "starting_structure": "a calculated one from the Alexandria database"}, "ground_state": {"method": "r²SCAN", "program": "dft", "energy_above_hull_meV_per_atom": 33, "magnetic_order": "antiferromagnetic"}, "notes_on_the_results": {"notes": ["The magnetic cell is twice as large as the crystal's primitive cell. That folds the bands, so the next band can be the same one, brought from another wavevector.", "The remaining notes are on the crystal's structure and ground state.", "Without a U, the gap in r²SCAN of a compound with moments on an open d shell can be several times too narrow."]}, "run_times": {"this_property": ["r²SCAN single point with band energies, 5 runs (20 atoms, 216 k-points, spin-polarised): from 44 s (bands at 261 k-points) to 2.0 min (bands at 320 k-points) on 16 vCPUs, summing to 6.0 min.", "BoltzTraP2, band interpolation and Boltzmann transport (20 atoms, 14 bands, 646 irreducible k-points): 12 s on 4 vCPUs (AMD EPYC).", "Together these used 97 vCPU-minutes."]}}